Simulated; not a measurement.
{"formula": "Mg2Co3O8", "space_group": "P6_3mc", "property": "band gap", "method": {"name": "HSE06, without phonons or spin–orbit coupling", "program": "dft", "known_error": "In our tests on 44 magnetic insulators of 3d metals, HSE06 missed the measured gap, mostly an edge of absorption, by 0.7 eV on average, and was usually too wide."}, "notes": ["The remaining notes are on the crystal's structure and ground state.", "r²SCAN+U can choose the wrong magnetic order, or give one to a crystal that really has none."], "caution": "The crystal's structure or ground state is in some doubt; see the notes after the results.", "structure": {"cell": {"a": 5.648, "c": 9.236}, "sites": [["Mg", "2b", "1/3", "2/3", 0], ["Mg", "2b", "1/3", "2/3", 0.4033], ["Co", "6c", 0.1641, 0.8359, 0.6802], ["O", "2a", 0, 0, 0.0733], ["O", "2b", "1/3", "2/3", 0.788], ["O", "6c", 0.1575, 0.8425, 0.2788], ["O", "6c", 0.4813, 0.5187, 0.5655]], "relaxed_in": "r²SCAN+U (U = 2.3 eV on Co)", "starting_structure": "a calculated one from the Alexandria database"}, "values": {"band_gap_eV": 2.3, "gap_type": "direct", "valence_top_at": "H", "conduction_bottom_at": "H", "least_direct_gap_eV": 2.3, "sizes_of_the_largest_moments_within_atomic_spheres_μB": {"Co": 0.82, "O": 0.18}}, "ground_state": {"method": "r²SCAN+U", "program": "dft", "energy_above_hull_meV_per_atom": 79, "band_gap_eV": 1.4, "magnetic_order": "ferromagnetic", "kind_of_order_is_decided_in_this_method": false}, "notes_on_the_results": {"notes": ["Both edges belong to the minority spin.", "The conduction bands are as low at K, to within 0.01 eV.", "The remaining notes are on the crystal's structure and ground state.", "The magnetic order is undecided, since the lowest states are too close to rank with confidence.", "The gap depends on the order: in r²SCAN+U and on the same k-points, another state, with opposed spins and no net moment, has a gap that is 0.23 eV wider."]}, "run_times": {"this_property": ["HSE06 single point with band energies (26 atoms, 48 k-points, bands at 5 k-points, spin-polarised): 3.0 min on 16 vCPUs (AMD EPYC)."]}}